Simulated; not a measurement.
{"formula": "HfRuIrZn", "space_group": "F-43m", "property": "Mössbauer parameters", "of": {"nucleus": "193Ir"}, "method": {"name": "r²SCAN", "program": "dft", "known_error": "In our tests its isomer shifts missed 7 measured ones by 0.12 mm/s on average, of a range of 2.5, but none was in an alloy."}, "notes": ["The parameters are for atoms at rest. They are calculated with harder PAW data than usual. Velocities are for the γ ray of 73 keV.", "The isomer shift is against Ir metal, from the density at the nucleus by a straight line that is fitted to the measured shifts of 7 sites. So few sites make the known error itself unsure, and five of them are complex ions, which we calculated in salts of our own choice.", "The values leave out spin–orbit coupling."], "structure": {"cell": {"a": 6.251}, "sites": [["Hf", "4a", 0, 0, 0], ["Ru", "4c", 0.25, 0.25, 0.25], ["Ir", "4d", 0.75, 0.75, 0.75], ["Zn", "4b", 0.5, 0.5, 0.5]], "relaxed_in": "r²SCAN", "starting_structure": "a calculated one from the Alexandria database"}, "values": {"sites": {"Ir": {"isomer_shift_mm_per_s": 0.22, "quadrupole_splitting_mm_per_s": 0}}}, "ground_state": {"method": "r²SCAN", "program": "dft", "energy_above_hull_meV_per_atom": 32, "magnetic_order": "none"}, "notes_on_the_results": {"notes": ["By Löwdin's projections, Ir's d orbitals hold 8.17 electrons. These counts move charge from anions to cations, so they compare only between sites with like neighbours, and to about 0.03 electron."]}, "run_times": {"this_property": ["r²SCAN single point with electric field gradients, 2 runs (4 atoms, 800 eV cutoff): 59 s (19×19×19 k-mesh) and 1.8 min (25×25×25 k-mesh) on 4 vCPUs (AMD EPYC).", "r²SCAN single point (4 atoms, 15×15×15 k-mesh): 12 s on 4 vCPUs (AMD EPYC).", "Together these used 12 vCPU-minutes."]}}